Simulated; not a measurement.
{"formula": "Cu2As2O7", "space_group": "C2/m", "property": "effective masses", "method": {"name": "r²SCAN without spin–orbit coupling or phonons, as the bare bands' conductivity masses, averaged over each edge's carriers at 300 K", "program": "The DFT code and BoltzTraP2 26.3.1"}, "notes": ["A carrier's mass is the harmonic mean over directions.", "The distance to the next band is the least at one k-point, among the states within 0.1 eV of the edge.", "The moments are held in their order, which a real crystal may have lost at 300 K. Another order, even of nearly the same energy, can halve or double a heavy mass.", "Values are capped at 50 mₑ. A heavier mass is only rough, and the interpolation's noise can make it far too light.", "The remaining notes are on the crystal's structure and ground state.", "A real form can lie above another if it is made at high pressure or temperature. DFT can also misrank two forms, as r²SCAN puts rutile above anatase, and hcp Co above bcc.", "r²SCAN can choose the wrong magnetic order, or give one to a crystal that really has none."], "caution": "Some of these results are doubtful; see the notes after them.", "structure": {"cell": {"a": 7.23, "b": 8.247, "c": 4.89, "beta": 111.34}, "sites": [["Cu", "4g", 0, 0.3136, 0], ["As", "4i", 0.2061, 0, 0.405], ["O", "2c", 0, 0, 0.5], ["O", "4i", 0.3982, 0, 0.7334], ["O", "8j", 0.2072, 0.1676, 0.2159]], "relaxed_in": "r²SCAN", "starting_structure": "a measured one from the Crystallography Open Database"}, "values": {"electron_mass_mₑ": 4.9, "electron_masses_by_direction_mₑ": {"along b": 2.5, "at 21° from the normal to the bc plane": 6.2, "at 21° from c": 20}, "electron_density_of_states_mass_mₑ": 6.8, "effective_density_of_conduction_states_at_300_K_per_cm3": 4.4e+20, "distance_to_the_next_conduction_band_of_its_spin_eV": 0.0, "hole_mass_mₑ": 4.8, "hole_masses_by_direction_mₑ": {"at 5° from a": 1.9, "at 5° from the normal to the ab plane": 10, "along b": "over 50"}, "hole_density_of_states_mass_mₑ": 7.6, "effective_density_of_valence_states_at_300_K_per_cm3": 5.2e+20, "distance_to_the_next_valence_band_of_its_spin_eV": 0.16}, "ground_state": {"method": "r²SCAN", "program": "dft", "energy_above_hull_meV_per_atom": 12, "magnetic_order": "antiferromagnetic"}, "notes_on_the_results": {"notes": ["Holes: 1.93 mₑ at 5° from a, 10.0 at 5° from the normal to the ab plane and 130 along b, with a harmonic mean of 4.80. Their density-of-states mass, with all bands and valleys, is 7.58 mₑ. At the edge's own wavevector, the next band of its spin lies 0.31 eV lower. Among the states within 0.1 eV of the edge, that vertical distance falls to about 0.16 eV.", "The gap of these bands, 1.47 eV, is well under HSE06's, 4.16, but HSE06 can overstate the gaps of such compounds, so either may be the nearer.", "The magnetic cell is twice as large as the crystal's primitive cell. That folds the bands, so the next band can be the same one, brought from another wavevector.", "The remaining notes are on the crystal's structure and ground state.", "Another structure of this formula, a measured one (COD 4505377) in space group C2/c, lies 10 meV per atom below the crystal.", "Without a U, the gap in r²SCAN of a compound with moments on an open d shell can be several times too narrow."], "on_the_method": {"known_error": "We have no test on magnets or on bands as narrow as its electrons' and holes', whose masses depend strongly on the functional, and whose real carriers often hop as small polarons."}}, "run_times": {"this_property": ["r²SCAN single point with band energies, 6 runs (22 atoms, 144 k-points, spin-polarised): from 20 s (bands at 1 k-point) to 62 s (bands at 320 k-points) on 16 vCPUs, summing to 4.7 min.", "BoltzTraP2, band interpolation and Boltzmann transport (22 atoms, 12 bands, 584 irreducible k-points): 8 s on 4 vCPUs (AMD EPYC).", "Together these used 75 vCPU-minutes."]}}